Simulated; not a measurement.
{"conductor": "CuAl2 (θ phase)", "space_group": "I4/mcm (140)", "shape": "a free-standing wire along [100]", "atoms_in_the_bare_cut's_repeat": "Al48Cu24", "nominal_diameter_nm_at_r²SCAN's_lattice": 1.48, "series": ["The wires of CuAl2 (θ phase) along [100]"], "about": "The ballistic conductance counts the channels that are open along the current, with the atoms at rest. It's the most that this perfect periodic structure could pass, with ideal contacts, and isn't a resistivity: a real line conducts far less once it's longer than a mean free path, and roughness can scatter its surface's states most.", "method": "Plane-wave PAW DFT in VASP, in r²SCAN, PBEsol and RPBE, at 450 eV, with the datasets Al and Cu, about 11 Å of vacuum and no dipole correction. The structure is r²SCAN's, and in PBEsol and RPBE it's scaled evenly to that method's own bulk volume, without being relaxed again. The self-consistent run, which gives the work function, has a Gaussian smearing of 0.06 eV, and k-points that span 60 Å or more. In its fixed potential we took the bands and their slopes at 33 k-points in r²SCAN, on a mesh that is 3 times as fine near the Fermi level. Our own script then continued each level linearly across its cell of that mesh, found the chemical potential at 300 K, and averaged the number of open channels over the electrons' energies. The bulk's values are calculated likewise, along the same direction. The nominal diameter and cross-section are those of a cylinder that holds the conductor's atoms at the bulk's mean volume for an atom. The excess energy is at 0 K, over as much of the bulk crystal as its atoms make. 1 fΩ m² is 10⁻¹⁵ Ω m², and one quantum is 77.5 µS.", "structure_found_by": "Of the round cuts of about this diameter through the crystal, we took the one that breaks the fewest bonds for its girth and keeps near the formula, by a count of bonds and not by DFT. It keeps r²SCAN's bulk lattice along its axis, in the shortest repeat. PBEsol relaxed all its atoms, both as cut and from a shaken start with no symmetry. The shaken one ended no lower, to within 17 meV, so r²SCAN then relaxed the other. Longer repeats and other packings weren't searched, so it needn't be the lowest form, and a real wire might reconstruct or break up. r²SCAN's relaxation has 0.1 eV of smearing, and k-points that span 40 Å or more. With those it also tried a start with parallel moments and one with mixed signs. No moment of 0.1 μB stayed that lowers the cell by 3 meV, so the final runs start with no spin.", "tests": "Our sums gave free electrons' exact conductance within 1% in one, two and three dimensions, but they can miscount at a node or a small gap, usually upwards, unless the mesh there is very fine. Several metals' bulk conductances are within about 1% of those that a second code, our DFT code, gave by another method, and CoSi's and CuAl2's within 3%. A finer mesh moved most tested bulks' by at most about 1%. In six wires, of Cu, Ru, Mo, NiAl, CoSi and NbAs, a cutoff of 600 eV, 5 Å more vacuum or denser k-points in the self-consistent run moved r²SCAN's conductance by at most 1.3%, its excess energy by 0.2% and its work function by 0.09 eV (2%). Two other settings matter more. ", "lab_check": "The conductance hasn't been checked against measurements. The work functions missed our check, on 24 clean faces of ten elements, in films of 1.5 nm or more, against Derry, Kern and Worth's recommended values (as arXiv:1902.07811 quotes them). On average r²SCAN's were 0.28 eV (5.9%) off, PBEsol's 0.20 eV (4.2%) and RPBE's 0.41 eV (8.7%), mostly too low, where our mark was 5%. Their changes between faces were 38 to 43% off, against a mark of 35%, though about 89% had the right sign.", "doubts": ["Some of these results are doubtful; see the notes after them."], "results": {"r²SCAN": {"ballistic_conductance_along": {"[100]": {"in_quanta_of_2e2_over_h": 11.3, "per_area_of_the_cross_section_per_fOhm_m2": 0.508, "the_bulk's_per_fOhm_m2": 0.928, "over_the_bulk's": 0.547, "quanta_with_the_chemical_potential_shifted_by_eV": {"-0.2": 10.9, "-0.1": 10.0, "+0.1": 11.9, "+0.2": 9.75}, "conductivity_over_the_bulk's_if_all_states_had_one_lifetime": 0.31}}, "density_of_states_at_the_chemical_potential_per_eV_and_atom_of_the_conductor": 0.284, "the_bulk's_density_of_states": 0.309, "work_function_eV": 4.29, "excess_energy_eV_per_atom": 0.357, "excess_energy_per_nominal_surface_J_m2": 1.47}, "PBEsol": {"lengths_scaled_by": 1.0025, "ballistic_conductance_along": {"[100]": {"in_quanta_of_2e2_over_h": 11.9, "per_area_of_the_cross_section_per_fOhm_m2": 0.533, "the_bulk's_per_fOhm_m2": 0.954, "over_the_bulk's": 0.559, "quanta_with_the_chemical_potential_shifted_by_eV": {"-0.2": 11.3, "-0.1": 11.0, "+0.1": 12.3, "+0.2": 10.0}, "conductivity_over_the_bulk's_if_all_states_had_one_lifetime": 0.316}}, "density_of_states_at_the_chemical_potential_per_eV_and_atom_of_the_conductor": 0.304, "the_bulk's_density_of_states": 0.327, "work_function_eV": 4.29, "excess_energy_eV_per_atom": 0.377, "excess_energy_per_nominal_surface_J_m2": 1.55}, "RPBE": {"lengths_scaled_by": 1.0202, "ballistic_conductance_along": {"[100]": {"in_quanta_of_2e2_over_h": 12.0, "per_area_of_the_cross_section_per_fOhm_m2": 0.516, "the_bulk's_per_fOhm_m2": 0.943, "over_the_bulk's": 0.548, "quanta_with_the_chemical_potential_shifted_by_eV": {"-0.2": 11.2, "-0.1": 11.2, "+0.1": 12.2, "+0.2": 9.97}, "conductivity_over_the_bulk's_if_all_states_had_one_lifetime": 0.311}}, "density_of_states_at_the_chemical_potential_per_eV_and_atom_of_the_conductor": 0.287, "the_bulk's_density_of_states": 0.335, "work_function_eV": 4.15, "excess_energy_eV_per_atom": 0.294, "excess_energy_per_nominal_surface_J_m2": 1.17}}, "agreement_on_the_conductance_per_area": {"[100]": {"range_across_methods_as_percent_of_their_mean": 5, "it_is": "below the bulk's in every method"}}, "inside_the_wire": {"about": "In r²SCAN. The shares of the conductance along [100] weigh each state by its projections on the atoms' spheres, which favour d orbitals.", "a_bond_joins_atoms_of_the_ideal_cut_within_A": 3.06, "percent_of_the_bulk's_bonds_lost": 17, "mean_change_in_a_bond's_length_percent": -1.0, "widest_distance_across_between_nuclei_A": 14.7, "percent_of_atoms_that_lost_a_bond": 50, "percent_of_the_conductance_on_those": 53}, "structure_in_r²SCAN": {"repeat_A": [[5.995, 0.0, 0.0]], "currents'_directions": {"[100]": [1.0, 0.0, 0.0]}, "atoms_A": [["Al", 0.952, 7.611, 10.54], ["Al", 2.046, 5.239, 11.717], ["Al", 3.949, 7.611, 11.716], ["Al", 5.044, 5.239, 10.541], ["Cu", 0.0, 6.425, 12.622], ["Cu", 2.998, 6.423, 9.634], ["Al", 0.938, 5.241, 8.634], ["Al", 2.06, 7.609, 13.623], ["Al", 5.057, 7.609, 8.634], ["Al", 3.936, 5.241, 13.623], ["Cu", 0.065, 8.775, 12.591], ["Cu", 3.062, 8.776, 9.665], ["Cu", -0.064, 4.074, 12.592], ["Cu", 2.933, 4.073, 9.666], ["Al", 0.913, 2.861, 10.614], ["Al", 3.911, 2.861, 11.643], ["Al", 2.085, 9.989, 11.643], ["Al", 5.082, 9.989, 10.614], ["Al", 3.969, 5.223, 7.666], ["Al", 0.971, 5.223, 14.591], ["Al", 2.026, 7.627, 7.666], ["Al", 5.024, 7.627, 14.591], ["Al", 1.05, 10.021, 8.796], ["Al", 1.947, 2.829, 13.461], ["Al", 4.945, 2.829, 8.796], ["Al", 4.048, 10.021, 13.46], ["Cu", 2.997, 6.426, 15.771], ["Cu", 0.0, 6.424, 6.486], ["Cu", 0.108, 11.181, 12.571], ["Cu", 3.105, 11.183, 9.685], ["Cu", -0.108, 1.669, 12.572], ["Cu", 2.889, 1.669, 9.686], ["Al", 4.114, 10.078, 7.678], ["Al", 1.117, 10.079, 14.578], ["Al", 1.88, 2.771, 7.678], ["Al", 4.878, 2.772, 14.579], ["Cu", 3.048, 8.875, 15.594], ["Cu", 0.05, 8.875, 6.661], ["Cu", 2.948, 3.975, 15.596], ["Cu", -0.051, 3.975, 6.662], ["Al", 4.986, 5.058, 16.46], ["Al", 4.007, 7.792, 5.797], ["Al", 1.988, 5.057, 5.797], ["Al", 1.009, 7.793, 16.459], ["Al", 1.229, 12.551, 10.684], ["Al", 4.226, 12.55, 11.573], ["Al", 4.766, 0.3, 10.684], ["Al", 1.768, 0.299, 11.573], ["Al", 0.813, 0.479, 8.847], ["Al", 2.185, 12.372, 13.41], ["Al", 5.183, 12.371, 8.848], ["Al", 3.81, 0.479, 13.408], ["Al", 5.107, 10.069, 16.234], ["Al", 3.886, 2.781, 6.023], ["Al", 2.109, 10.069, 6.022], ["Al", 0.889, 2.781, 16.234], ["Cu", 3.149, 11.313, 15.398], ["Cu", 0.152, 11.314, 6.86], ["Cu", 2.845, 1.536, 15.397], ["Cu", -0.152, 1.537, 6.859], ["Al", 1.546, 7.708, 4.956], ["Al", 4.544, 7.708, 17.301], ["Al", 4.449, 5.142, 4.956], ["Al", 1.451, 5.142, 17.301], ["Al", 4.098, 0.248, 7.882], ["Al", 1.101, 0.248, 14.374], ["Al", 1.896, 12.602, 7.882], ["Al", 4.894, 12.602, 14.375], ["Cu", 3.216, 13.627, 9.598], ["Cu", 0.218, 13.625, 12.659], ["Cu", 2.78, -0.775, 9.598], ["Cu", -0.219, -0.777, 12.659]]}, "notes_on_the_results": {"doubts": ["An atom moved by 0.7 Å from the ideal cut, so this has partly rebuilt itself, and may no longer have the named faces or the crystal's packing."]}, "run_times": ["r²SCAN relaxation of a bulk crystal, in VASP, 2 runs (6 atoms): 89 to 274 s each on 16 vCPUs (AMD EPYC).", "r²SCAN bands of a bulk crystal, in VASP (6 atoms): 454 s on 32 vCPUs (AMD EPYC).", "PBEsol relaxation of a bulk crystal, in VASP, 2 runs (6 atoms): 40 to 126 s each on 16 vCPUs (AMD EPYC).", "PBEsol bands of a bulk crystal, in VASP (6 atoms): 163 s on 32 vCPUs (AMD EPYC).", "RPBE relaxation of a bulk crystal, in VASP, 2 runs (6 atoms): 39 to 134 s each on 16 vCPUs (AMD EPYC).", "RPBE bands of a bulk crystal, in VASP (6 atoms): 176 s on 32 vCPUs (Intel Xeon).", "PBEsol relaxation of a wire, in VASP, which ended unfinished (72 atoms): 6,539 s on 32 vCPUs (AMD EPYC).", "PBEsol relaxation of a wire, in VASP, 2 runs (72 atoms): 2,032 to 6,655 s each on 32 vCPUs (AMD EPYC, Intel Xeon).", "r²SCAN relaxation of a wire, in VASP (72 atoms): 8,059 s on 32 vCPUs (Intel Xeon).", "r²SCAN single point of a wire, in VASP, 2 runs (72 atoms): 3,290 to 4,610 s each on 32 vCPUs (Intel Xeon).", "r²SCAN bands of a wire, in VASP (72 atoms): 11,683 s on 32 vCPUs (AMD EPYC).", "r²SCAN single point of a bulk crystal, in VASP (6 atoms): 312 s on 16 vCPUs (AMD EPYC).", "PBEsol bands of a wire, in VASP (72 atoms): 4,874 s on 32 vCPUs (AMD EPYC).", "PBEsol single point of a bulk crystal, in VASP (6 atoms): 172 s on 16 vCPUs (AMD EPYC).", "RPBE bands of a wire, in VASP (72 atoms): 5,805 s on 32 vCPUs (AMD EPYC).", "RPBE single point of a bulk crystal, in VASP (6 atoms): 76 s on 16 vCPUs (Intel Xeon)."]}